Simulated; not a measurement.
{"formula": "SrCaLaSbO6", "space_group": "P-1", "property": "band gap under pressure", "method": {"name": "r²SCAN, from cells of slightly less and more volume with the shape and atoms relaxed, at 0 K", "program": "dft", "known_error": "In our tests of r²SCAN on nine mostly stiff crystals without moments, the gap's dE/d ln V was on average 1.0 eV from the measured one and its dE/dP 7 meV per GPa, though a soft crystal's error per GPa can be many times that."}, "notes": ["The slopes leave out spin–orbit coupling, which can change them.", "The remaining notes are on the crystal's structure and ground state.", "The gap in r²SCAN is typically 20 to 30% too narrow, by our tests."], "caution": "The crystal's structure or ground state is in some doubt; see the notes after the results.", "structure": {"cell": {"a": 5.789, "b": 6.016, "c": 8.366, "alpha": 90.12, "beta": 89.65, "gamma": 89.99}, "sites": [["Sr", "2i", 0.0116, 0.5503, 0.2461], ["Ca", "2i", 0.4845, 0.0462, 0.2543], ["La", "1a", 0, 0, 0], ["La", "1h", 0.5, 0.5, 0.5], ["Sb", "1b", 0, 0, 0.5], ["Sb", "1e", 0.5, 0.5, 0], ["O", "2i", 0.1224, 0.0399, 0.7233], ["O", "2i", 0.1756, 0.2714, 0.4357], ["O", "2i", 0.2151, 0.3245, 0.0387], ["O", "2i", 0.2772, 0.82, 0.4403], ["O", "2i", 0.3333, 0.7796, 0.0706], ["O", "2i", 0.4049, 0.5667, 0.7753]], "relaxed_in": "r²SCAN", "starting_structure": "a calculated one from the Materials Project"}, "values": {"gap_slope_with_pressure_meV_per_GPa": 30.2, "gap_slope_with_log_volume_eV": -3.95, "least_direct_gap_slope_with_log_volume_eV": -5.28, "hydrostatic_bulk_modulus_GPa": 131}, "ground_state": {"method": "r²SCAN", "program": "dft", "energy_above_hull_meV_per_atom": 51, "band_gap_eV": 4.32, "band_gap_with_spin_orbit_eV": 4.32, "magnetic_order": "none"}, "notes_on_the_results": {"notes": ["With 2% less and more volume (steps of 0.02 in ln V), and the shape and atoms relaxed, the pressure changes by +2.72 and −2.51 GPa, which is a bulk modulus of 131 GPa. Each 1% of volume changes a by 0.34%, b by 0.28% and c by 0.38%, and the angles too.", "The r²SCAN gap changes by +76 meV when squeezed and by −82 meV when stretched, so dE/d ln V is −3.95 eV and dE/dP is 30.2 meV per GPa.", "The least direct gap changes by +104 meV when squeezed and by −107 meV when stretched, so its dE/d ln V is −5.28 eV and its dE/dP is 40.4 meV per GPa.", "The remaining notes are on the crystal's structure and ground state.", "Learned potentials relaxed some other structures of this formula and put them higher, and DFT didn't calculate them, so one may still be lower."]}, "run_times": {"this_property": ["r²SCAN relaxation in a fixed cell, 9 runs (20 atoms, 140 k-points): from 25 s (1 step) to 87 s (5 steps) on 16 vCPUs (Intel Xeon), summing to 8.0 min.", "r²SCAN single point with band energies, 3 runs (20 atoms, 36 k-points, bands at 37 k-points): 9 to 21 s each on 16 vCPUs, summing to 47 s.", "Together these used 2.3 vCPU-hours."]}}